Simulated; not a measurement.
{"material": "amorphous SiO₂/largely crystalline HfO₂ with an oxide layer of 75% Al and 25% Hg", "family": "dipole layers between amorphous silica and largely crystalline hafnia", "design": {"dopant": "Al", "codopant": "Hg", "share": 25}, "added_cations_1e14_per_cm2": {"Al": 5.44, "Hg": 1.81}, "method": "Learned potentials made this structure. NEP89 quenched the two films, and PET-MAD relaxed them, and then, with every mass set to 25 u, melted the middle of the stack at 5000 K, held it at 3200 K for 4.5 ps, cooled it to 1400 K in 9 ps and then to 100 K, and relaxed it. r²SCAN at 500 eV (PAW, Γ point, dipole correction) then relaxed it for up to 12 steps, towards 0.12 eV/Å. Atoms tagged 0 stayed where the potentials put them, and those tagged 2 moved as one body. The undoped stacks' and crystalline oxides' values were calculated beforehand in the DFT code, with the same PAW files. A threshold shift is the vacuum step of a blank, which is the same stack with a layer of HfO₂, less this stack's.", "check_against_measurements": "This method missed its check: for six elements, differences between mean shifts were 0.32 V off, where 0.25 was allowed and predicting no change gives 0.44. That supports a large change's direction, and not its size. The other quantities are unchecked. Measured with Al alone, in other stacks: +40 mV for each 10¹⁴/cm² (Suarez-Segovia et al., IEEE Electron Device Letters), and +0.12 V for 0.56 nm of its oxide (Zheng et al., IEEE Transactions on Electron Devices, 2022). No measured shift was compared for Hg.", "limits": "There is no silicon channel, gate metal or fixed charge, and the layer was put at the interface by hand. The potentials have no explicit long-range electrostatics. PET-MAD's energies favour large dipoles more than r²SCAN's do, so it probably exaggerates differences between layers. The slab's free faces can set its gap. The melt's height is fixed by an assumed volume for each oxide, which the added thickness mostly repeats.", "note": "This is one small glass. Its step scatters from glass to glass by 0.6 to 1.2 V, depending on the layer, so only the mean of many is a prediction. A state's shares are as the DFT code divides it among the atoms, and another division would give other shares.", "zero_of_the_shifts": "The blank only adds HfO₂ to HfO₂, which should shift nothing, yet its vacuum step lies 0.26 ± 0.05 V from that of the stack with no layer, for an unknown cause. So the zero of these shifts is unsure by about that much, and those from the blank were mostly more negative than the measured ones.", "threshold_shift_of_all_cells_V": {"mean": -0.363, "standard_error": 0.088, "cells": 101, "mean_from_the_stack_with_no_layer": -0.082}, "r2SCAN": {"vacuum_step_hafnia_less_silica_eV": -3.019, "slab_gap_eV": 1.508, "highest_filled_state_shares": {"O": 0.95, "Si": 0.05, "Hf": 0.0, "Al": 0.0, "Hg": 0.0}, "lowest_empty_state_shares": {"O": 0.92, "Si": 0.0, "Hf": 0.06, "Al": 0.02, "Hg": 0.01}, "threshold_shift_V": 2.053, "largest_force_left_eV_per_angstrom": 0.535, "dopants": {"Al": {"effective_coordination_number": 4.06, "oxygen_bond_angstrom": 1.784, "share_of_its_oxygens_on_Si": 0.32, "share_of_its_oxygens_on_Hf": 0.73}, "Hg": {"effective_coordination_number": 1.87, "oxygen_bond_angstrom": 2.322, "share_of_its_oxygens_on_Si": 0.8, "share_of_its_oxygens_on_Hf": 0.4}}, "Si_O_Si_bridges": 43, "oxygens_on_one_Si": 11, "O_O_bonds": 1}, "HSE06_on_that_structure": {"vacuum_step_hafnia_less_silica_eV": -3.117, "slab_gap_eV": 3.066}, "structure_from_the_learned_potentials": {"cell_angstrom": [10.5, 10.5, 28.0], "elements": "O Si Si Si O O O Si O O O O O O O Si O O Si Si O O Si O O Si O O Si O Si O Si O Si O O O Si O O O O O Si Si O O O Si O O O O Si O O Si O O O O O Si O Si O Si Si Si O O O O Hf O O O Hf Hf O Hf O Hf Hf O O Hf O O O O Hf O O O O Hf Hf O O O Hf O O Hf O O O O Hf O Hf Hf O O Hf Hf Hf O O O O O O O O O Hf O O Hf Hf Hf Hf O O O O Hf O O O O O Al Al Al Hg Hg O O Al O O O O O O Al Al O O", "tags": "0001010110010101001110110111000101111000000100001001010101111010110001011212121111122222121211121222222211212221121212112122121111212212112221111111111111111111111", "positions_angstrom": [[7.743, 0.365, 5.336], [9.655, 6.299, 7.955], [7.18, 1.645, 6.211], [8.244, 7.441, 10.492], [1.966, 5.513, 5.538], [4.739, 4.468, 12.111], [10.245, 7.582, 7.17], [2.642, 9.567, 10.122], [3.003, 0.749, 10.059], [6.762, 8.245, 5.142], [7.498, 1.3, 7.789], [0.806, 2.115, 10.859], [8.402, 5.485, 7.304], [2.079, 8.829, 13.364], [0.429, 5.288, 7.876], [0.429, 0.816, 11.765], [3.124, 0.401, 6.562], [3.268, 7.054, 7.3], [3.248, 9.521, 14.291], [4.37, 5.874, 12.764], [6.716, 7.745, 10.068], [9.973, 4.476, 5.585], [5.112, 7.696, 10.463], [4.347, 9.108, 10.286], [5.882, 6.712, 7.129], [9.468, 7.047, 13.046], [9.023, 8.828, 10.706], [7.254, 10.463, 9.929], [1.796, 0.036, 7.432], [5.55, 1.588, 6.012], [4.544, 6.226, 7.887], [1.206, 10.051, 11.118], [3.195, 3.532, 7.979], [9.12, 6.604, 9.434], [4.076, 1.633, 15.168], [3.633, 3.974, 19.44], [9.301, 8.467, 13.925], [1.057, 1.199, 8.327], [6.973, 10.341, 8.338], [4.412, 6.795, 5.002], [4.245, 4.676, 7.505], [9.366, 8.758, 5.15], [4.045, 2.17, 8.088], [5.093, 7.1, 11.982], [7.913, 9.271, 5.731], [8.308, 4.665, 5.907], [7.144, 5.593, 5.103], [2.264, 9.379, 8.478], [3.724, 0.55, 13.994], [2.872, 6.86, 5.723], [5.365, 10.351, 7.98], [4.605, 6.501, 9.458], [7.734, 9.245, 7.379], [2.334, 7.979, 10.775], [6.051, 6.814, 5.517], [2.457, 3.394, 9.423], [7.751, 3.126, 5.881], [8.164, 10.101, 11.25], [0.755, 1.152, 13.32], [0.324, 0.504, 15.89], [0.399, 7.106, 12.338], [1.903, 3.441, 6.967], [8.295, 6.729, 11.969], [0.908, 4.65, 6.444], [9.445, 5.841, 14.094], [1.931, 7.586, 12.264], [0.64, 10.018, 6.461], [0.274, 8.526, 5.97], [4.538, 0.976, 7.13], [1.865, 1.863, 9.662], [1.712, 7.989, 5.332], [9.286, 0.696, 11.654], [0.124, 3.428, 15.04], [2.139, 5.678, 21.176], [9.667, 2.129, 18.806], [10.112, 2.182, 20.97], [1.138, 7.205, 15.615], [2.14, 9.178, 21.179], [7.035, 0.624, 16.966], [4.829, 5.604, 18.766], [9.19, 8.648, 16.737], [10.15, 5.681, 18.836], [9.21, 5.861, 16.92], [3.605, 9.177, 22.577], [6.27, 0.434, 21.475], [7.385, 2.185, 21.177], [4.857, 5.683, 20.993], [6.27, 7.432, 21.475], [0.758, 0.39, 19.301], [4.9, 0.431, 22.949], [1.281, 5.386, 17.381], [7.716, 3.934, 22.994], [9.911, 9.116, 18.82], [0.744, 2.316, 17.601], [0.845, 4.014, 19.425], [7.382, 9.184, 21.18], [2.793, 6.29, 12.815], [3.605, 2.176, 22.577], [8.862, 2.182, 22.558], [10.154, 7.432, 22.924], [7.714, 0.435, 22.992], [10.111, 5.681, 20.97], [3.604, 5.677, 22.575], [4.857, 9.182, 20.994], [0.79, 7.401, 19.301], [1.899, 0.489, 17.476], [2.457, 7.426, 22.993], [6.678, 3.894, 16.037], [2.457, 3.927, 22.993], [4.901, 7.428, 22.95], [1.026, 0.427, 21.458], [6.643, 5.703, 17.721], [2.457, 7.653, 17.439], [1.025, 3.927, 21.455], [5.151, 1.087, 16.278], [2.457, 0.427, 22.998], [0.114, 5.436, 15.635], [8.862, 5.681, 22.557], [2.342, 3.652, 17.993], [8.055, 2.291, 17.469], [10.156, 3.929, 22.926], [8.743, 7.412, 19.003], [10.153, 0.432, 22.925], [4.901, 3.931, 22.951], [5.934, 7.432, 19.398], [4.858, 2.184, 20.994], [3.287, 1.773, 18.324], [4.911, 5.832, 14.41], [5.043, 9.174, 18.872], [3.319, 6.838, 18.981], [2.14, 2.176, 21.179], [7.612, 7.409, 17.309], [1.025, 7.428, 21.455], [8.861, 9.182, 22.557], [0.199, 9.042, 15.481], [7.384, 5.682, 21.178], [6.052, 3.601, 19.095], [8.807, 4.093, 18.866], [7.715, 7.432, 22.992], [6.27, 3.933, 21.476], [10.11, 9.182, 20.97], [6.583, 9.201, 17.56], [0.92, 9.109, 17.477], [2.538, 1.917, 15.808], [4.564, 8.649, 14.209], [5.081, 4.356, 15.579], [7.599, 9.192, 14.199], [5.21, 7.44, 15.209], [6.453, 3.555, 12.794], [8.649, 3.192, 14.012], [4.0, 4.592, 16.989], [4.513, 3.047, 14.568], [0.921, 1.844, 14.901], [7.282, 9.712, 12.548], [2.48, 9.524, 15.743], [5.706, 0.621, 19.223], [7.73, 0.079, 15.26], [8.73, 0.255, 18.621], [3.224, 9.487, 18.243], [4.724, 2.332, 19.222], [7.316, 3.963, 17.725], [4.411, 7.415, 16.77], [6.94, 7.799, 15.227]]}, "structure_after_r2SCAN": {"cell_angstrom": [10.5, 10.5, 28.0], "elements": "O Si Si Si O O O Si O O O O O O O Si O O Si Si O O Si O O Si O O Si O Si O Si O Si O O O Si O O O O O Si Si O O O Si O O O O Si O O Si O O O O O Si O Si O Si Si Si O O O O Hf O O O Hf Hf O Hf O Hf Hf O O Hf O O O O Hf O O O O Hf Hf O O O Hf O O Hf O O O O Hf O Hf Hf O O Hf Hf Hf O O O O O O O O O Hf O O Hf Hf Hf Hf O O O O Hf O O O O O Al Al Al Hg Hg O O Al O O O O O O Al Al O O", "tags": "0001010110010101001110110111000101111000000100001001010101111010110001011212121111122222121211121222222211212221121212112122121111212212112221111111111111111111111", "positions_angstrom": [[7.743, 0.365, 5.336], [9.655, 6.299, 7.955], [7.18, 1.645, 6.211], [8.146, 7.358, 10.426], [1.966, 5.513, 5.538], [4.598, 4.264, 11.986], [10.245, 7.582, 7.17], [2.59, 9.537, 10.103], [2.95, 0.724, 10.12], [6.762, 8.245, 5.142], [7.498, 1.3, 7.789], [0.699, 2.037, 10.791], [8.402, 5.485, 7.304], [1.811, 8.556, 13.325], [0.429, 5.288, 7.876], [0.352, 0.704, 11.647], [3.124, 0.401, 6.562], [3.268, 7.054, 7.3], [3.064, 9.234, 14.18], [4.239, 5.69, 12.59], [6.639, 7.734, 10.022], [9.973, 4.476, 5.585], [5.052, 7.644, 10.452], [4.27, 9.059, 10.371], [5.882, 6.712, 7.129], [9.328, 6.764, 12.869], [8.948, 8.706, 10.778], [7.229, 10.416, 9.93], [1.796, 0.036, 7.432], [5.55, 1.588, 6.012], [4.544, 6.226, 7.887], [1.108, 9.932, 11.024], [3.195, 3.532, 7.979], [9.1, 6.57, 9.427], [3.953, 1.33, 15.07], [3.38, 3.445, 19.187], [9.156, 8.17, 13.758], [1.057, 1.199, 8.327], [6.973, 10.341, 8.338], [4.412, 6.795, 5.002], [4.245, 4.676, 7.505], [9.366, 8.758, 5.15], [4.045, 2.17, 8.088], [5.053, 6.928, 11.941], [7.913, 9.271, 5.731], [8.308, 4.665, 5.907], [7.144, 5.593, 5.103], [2.264, 9.379, 8.478], [3.521, 0.268, 13.914], [2.872, 6.86, 5.723], [5.365, 10.351, 7.98], [4.552, 6.451, 9.468], [7.734, 9.245, 7.379], [2.248, 7.886, 10.695], [6.051, 6.814, 5.517], [2.456, 3.368, 9.436], [7.751, 3.126, 5.881], [8.072, 9.987, 11.247], [0.707, 1.026, 13.182], [0.245, 0.036, 15.585], [0.258, 6.825, 12.163], [1.903, 3.441, 6.967], [8.117, 6.513, 11.84], [0.908, 4.65, 6.444], [9.308, 5.572, 13.937], [1.77, 7.37, 12.104], [0.64, 10.018, 6.461], [0.274, 8.526, 5.97], [4.538, 0.976, 7.13], [1.848, 1.849, 9.648], [1.712, 7.989, 5.332], [9.196, 0.589, 11.662], [0.038, 3.117, 14.828], [1.958, 5.06, 20.939], [9.522, 1.587, 18.615], [9.931, 1.565, 20.732], [1.066, 6.757, 15.486], [1.959, 8.561, 20.942], [6.782, 0.082, 16.971], [4.547, 5.046, 18.62], [9.044, 8.099, 16.46], [9.948, 5.126, 18.621], [8.968, 5.249, 16.724], [3.424, 8.559, 22.339], [6.089, -0.184, 21.237], [7.204, 1.568, 20.94], [4.676, 5.066, 20.755], [6.089, 6.814, 21.238], [0.521, -0.14, 19.07], [4.719, -0.187, 22.712], [1.044, 4.876, 17.216], [7.535, 3.316, 22.756], [9.702, 8.597, 18.615], [0.493, 1.773, 17.31], [0.607, 3.369, 19.17], [7.201, 8.566, 20.942], [2.669, 6.101, 12.643], [3.424, 1.559, 22.339], [8.681, 1.565, 22.32], [9.974, 6.815, 22.687], [7.533, -0.183, 22.755], [9.93, 5.064, 20.732], [3.423, 5.06, 22.337], [4.676, 8.565, 20.756], [0.67, 6.843, 19.008], [1.72, -0.027, 17.305], [2.276, 6.809, 22.755], [6.34, 3.992, 16.193], [2.276, 3.31, 22.755], [4.72, 6.811, 22.712], [0.845, -0.19, 21.22], [6.334, 5.081, 17.251], [2.161, 7.204, 17.34], [0.844, 3.31, 21.217], [4.965, 0.761, 16.208], [2.276, -0.191, 22.76], [-0.06, 5.016, 15.435], [8.681, 5.064, 22.32], [2.097, 3.109, 17.725], [7.848, 1.809, 17.231], [9.975, 3.311, 22.688], [8.599, 6.855, 18.746], [9.972, -0.186, 22.688], [4.72, 3.313, 22.713], [5.872, 6.638, 19.096], [4.677, 1.566, 20.756], [3.032, 1.245, 18.166], [4.67, 5.586, 14.288], [4.768, 8.351, 18.593], [3.312, 6.569, 18.887], [1.959, 1.558, 20.941], [7.553, 6.941, 16.974], [0.844, 6.811, 21.217], [8.68, 8.564, 22.32], [0.147, 8.6, 15.201], [7.203, 5.065, 20.94], [5.82, 3.039, 18.88], [8.59, 3.551, 18.787], [7.534, 6.814, 22.754], [6.089, 3.315, 21.238], [9.93, 8.564, 20.732], [6.445, 8.589, 17.452], [0.681, 8.637, 17.25], [2.419, 1.693, 15.701], [4.377, 8.371, 14.072], [4.686, 4.144, 15.363], [7.45, 8.85, 14.062], [5.018, 7.182, 15.085], [6.444, 3.46, 12.392], [8.781, 2.806, 13.264], [3.675, 4.282, 16.783], [4.529, 2.704, 14.476], [0.797, 1.524, 14.808], [7.144, 9.564, 12.503], [2.37, 9.142, 15.653], [5.48, 0.023, 18.922], [7.446, -0.411, 15.256], [8.521, -0.264, 18.412], [2.958, 8.99, 18.124], [4.524, 1.665, 18.991], [7.182, 3.341, 17.742], [4.26, 7.128, 16.673], [6.767, 7.381, 15.006]]}, "run_times": ["melt and quench of 2 cells with the learned potential PET-MAD, 64 runs (163 atoms): 2,232 to 5,127 s each on 4 vCPUs (AMD EPYC, Intel Xeon).", "r²SCAN relaxation, 123 runs (163 atoms): 96 to 1,731 s each on 16 vCPUs (AMD EPYC, Intel Xeon).", "HSE06 single point, 3 runs (163 atoms): 412 to 767 s each on 16 vCPUs (AMD EPYC, Intel Xeon)."]}